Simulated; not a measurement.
{"formula": "Rb2LaUSe4", "space_group": "P2/m", "property": "relaxed structure and formation energy", "method": {"name": "r²SCAN+rVV10", "program": "dft", "known_error": "On compounds of Pa to Cm in our tests, with or without rVV10, it missed over 50 measured formation enthalpies by 0.07 to 0.08 eV per atom and 147 volumes by 2.2% on average. Its competing phases and elements may have used any of our builds. Put on one zero, their energies agreed within 0.13 meV per atom in nine of ten, but about one magnetic run in fifty ended in another state."}, "notes": ["A learned potential took the relaxation's first steps, and DFT finished it. No distortion of lower symmetry was looked for, except any that an order of spins or orbitals brings, so the crystal may be unstable against one.", "The values with spin–orbit coupling rest on a further run, with no atom moved and the spins started along c. All the others leave it out. With Pa to Cm we haven't tested the coupling's effect on the formation energy against measurement, and it can differ much between functionals and between programs.", "The hull is built from a list of measured and predicted phases of these elements, in the same method. Most of those were relaxed by a learned potential and then loosely by DFT, which in a few left the potential's cell as it was.", "In our tests the cohesive energies of Th to Cm missed by up to 1 eV per atom.", "A label such as Rb1 counts that element's sites, in the structure's order.", "The formation energy is relative to bcc Rb, double hcp La, α-U and trigonal Se.", "Our list of phases has no other structure of this formula, so none was compared.", "A partly filled 5f shell has several states in r²SCAN, and a calculation can end in one that is up to 0.1 eV per atom above the lowest, with another gap and another ranking of the magnetic orders.", "The moments on uranium are the spins alone, without the orbital moment, which opposes the spin and is usually as large or larger. The real moments on uranium, and their order, may be quite different, or they may vanish.", "Uranium has no stable isotope, so this crystal is radioactive.", "Its gap is called direct or indirect in the zone of the magnetic cell, which is twice as large as the crystal's primitive cell and folds its bands. r²SCAN puts the filled 5f levels of uranium too high and the empty ones too low, so the real gap may be much wider than r²SCAN's.", "Its two gaps alone don't show whether spin–orbit coupling has inverted the bands.", "With spin–orbit coupling a gap in r²SCAN+rVV10 is usually too narrow, unless the bands are inverted, so it needn't be nearer the real one than the gap without.", "r²SCAN+rVV10 can choose the wrong magnetic order, or give one to a crystal that really has none."], "values": {"formation_energy_eV_per_atom": -1.851, "energy_above_hull_meV_per_atom": 1, "cohesive_energy_eV_per_atom": 4.69, "band_gap_eV": 0.4, "gap_is_direct": false, "least_direct_gap_eV": 0.42, "density_g_per_cm3": 5.45, "volume_Å3_per_atom": 32.92, "magnetic_order": "antiferromagnetic", "kind_of_order_is_decided_in_this_method": true, "net_moment_μB_per_formula_unit": 0.0, "formation_energy_with_spin_orbit_eV_per_atom": -1.835, "band_gap_with_spin_orbit_eV": 0.24, "dimensions_of_bonding": 3, "is_polar": false, "nearest_neighbours_Å": {"U–Se": 2.97, "La–Se": 3.02, "Rb–Se": 3.43}, "neighbours": {"Rb1": "6 Se (4 at 3.46 and 2 at 3.47 Å) [RbSe₆ octahedron, angles 79 to 101°]", "Rb2": "6 Se at 3.43 Å [RbSe₆ octahedron, angles 78 to 102°]", "La": "6 Se at 3.02 Å [LaSe₆ octahedron, angles 85 to 95°]", "U": "6 Se (2 at 2.97 and 4 at 2.98 Å) [USe₆ octahedron, angles 85 to 95°]", "Se1": "1 U at 2.97 Å, 2 La at 3.02 Å and 3 Rb (2 at 3.43 and 1 at 3.47 Å)", "Se2": "2 U at 2.98 Å, 1 La at 3.02 Å and 3 Rb (1 at 3.43 and 2 at 3.46 Å)"}, "lowest_mixture_of_other_formulas": [{"formula": "RbLaSe2", "space_group": "R-3m", "share_of_atoms": 0.5, "formation_energy_eV_per_atom": -2.088, "structure_is_from": "the Materials Project"}, {"formula": "RbUSe2", "space_group": "R-3m", "share_of_atoms": 0.5, "formation_energy_eV_per_atom": -1.616, "structure_is_from": "Alexandria"}], "energy_above_that_mixture_meV_per_atom": 1}, "structure": {"cell": {"a": 7.608, "b": 4.389, "c": 8.283, "beta": 107.78}, "sites": [["Rb", "1a", 0, 0, 0], ["Rb", "1e", 0.5, 0.5, 0], ["La", "1f", 0, 0.5, 0.5], ["U", "1g", 0.5, 0, 0.5], ["Se", "2m", 0.2398, 0, 0.7042], ["Se", "2n", 0.2699, 0.5, 0.2972]], "relaxed_in": "r²SCAN+rVV10", "before_relaxation": {"source": "a calculated one from the Alexandria database", "space_group": "P2/m", "cell": {"a": 7.598, "b": 4.377, "c": 8.407, "beta": 107.54}, "sites": [["Rb", "1a", 0, 0, 0], ["Rb", "1e", 0.5, 0.5, 0], ["La", "1f", 0, 0.5, 0.5], ["U", "1g", 0.5, 0, 0.5], ["Se", "2m", 0.2427, 0, 0.7018], ["Se", "2n", 0.2764, 0.5, 0.3023]]}}, "notes_on_the_results": {"notes": ["Through its 6 Se, La shares edges with 2 La and 4 U. Through its 6 Se, U shares edges with 4 La and 2 U. That count leaves out Rb."]}, "run_times": {"relaxation_and_ground_state": ["The learned potential PET-OMat, first guess at the structure, which DFT may not use (8 atoms): 11 s on 4 vCPUs (AMD EPYC).", "r²SCAN+rVV10 single point (8 atoms, 36 k-points, spin-polarised): 2.4 min on 4 vCPUs (AMD EPYC).", "r²SCAN+rVV10 single point, 13 runs (spin-polarised): from 11 s (8 atoms, 140 k-points, light settings) to 11 min (16 atoms, 80 k-points) on 16 vCPUs, summing to 50 min.", "r²SCAN+rVV10 relaxation, 3 runs (spin-polarised): from 3.0 min (8 atoms, 144 k-points, 5 steps) to 8.1 min (8 atoms, 336 k-points, 2 steps) on 16 vCPUs, summing to 18 min.", "r²SCAN+rVV10 single point (8 atoms, 140 k-points, light settings): 13 s on 4 vCPUs (Intel Xeon).", "r²SCAN+rVV10 relaxation, with its SCF unconverged (16 atoms, 40 k-points, spin-polarised): 5.8 min on 16 vCPUs (Intel Xeon).", "r²SCAN+rVV10 single point with band energies, 4 runs (16 atoms, spin-polarised): from 4.4 min (24 k-points, bands at 13 k-points) to 12 min (80 k-points, bands at 22 k-points) on 16 vCPUs, summing to 33 min.", "r²SCAN+rVV10+SOC single point with band energies, 2 runs (16 atoms, 24 k-points): 18 min (bands at 13 k-points) and 29 min (with a search for the band edges over many further k-points) on 16 vCPUs (AMD EPYC).", "Together these used 41 vCPU-hours."]}}